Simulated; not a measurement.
{"material": "amorphous Ga₆₈In₂₅Zn₇ oxide", "nominal_atomic_percent": {"Ga": 27.59, "In": 10.14, "O": 59.43, "Zn": 2.84}, "how_its_cells_were_made": "The learned potential PET-MAD-S 1.6 cooled 6 melts of about 101 atoms (starting temperature 3000 to 3500 K) at 66 to 76 K/ps, with its pressure corrected to DFT's, to 45% of their starting temperature, and then to 300 K in a few ps. VASP, in r²SCAN+rVV10 without spin, then relaxed each glass's atoms and volume at 0 K. Springs kept the hot anions from pairing. So fast a quench leaves more disorder than a real glass has, and the composition may really crystallise or unmix.", "cell": "Number 6 of 6. One cell's values scatter about the glass's.", "atoms_in_the_cell": {"Ga": 28, "In": 10, "O": 60, "Zn": 3}, "structure": {"method": "A learned potential's quench, last relaxed in r²SCAN+rVV10 by our DFT code.", "cubic_cell_side_angstrom": 10.784, "positions_angstrom": {"Ga": [[4.42, 6.42, 9.16], [1.86, 1.18, 10.16], [7.4, 3.44, 10.11], [3.11, 8.95, 3.52], [7.28, 5.05, 7.21], [7.47, 7.42, 9.24], [4.0, 3.6, 9.74], [6.61, 9.07, 3.15], [1.3, 3.8, 5.1], [7.64, 1.04, 3.24], [0.2, 0.02, 7.32], [6.6, 2.14, 6.07], [2.43, 6.68, 0.41], [3.71, 5.14, 3.21], [9.87, 2.13, 1.08], [6.85, 4.24, 2.38], [4.97, 0.68, 8.44], [9.6, 9.41, 4.3], [4.38, 4.29, 6.57], [2.63, 1.67, 7.19], [10.39, 7.91, 10.77], [7.99, 9.75, 0.38], [5.78, 1.26, 0.58], [8.46, 6.34, 4.52], [1.42, 0.67, 4.32], [2.24, 8.75, 8.86], [4.72, 10.48, 5.6], [10.44, 5.17, 7.18]], "In": [[5.58, 7.07, 1.2], [9.77, 5.14, 0.09], [3.87, 9.75, 0.7], [1.85, 3.07, 1.82], [4.56, 1.61, 3.4], [2.73, 7.02, 5.98], [10.0, 2.68, 8.43], [7.86, 10.35, 7.51], [0.71, 6.43, 3.3], [5.8, 7.67, 5.98]], "O": [[3.35, 5.32, 10.28], [9.45, 0.76, 7.93], [9.86, 9.56, 0.5], [6.39, 2.46, 2.58], [6.1, 6.51, 10.05], [2.8, 3.34, 6.3], [6.2, 9.63, 6.55], [7.16, 8.42, 1.4], [3.71, 0.03, 7.21], [0.03, 3.75, 1.18], [9.54, 9.57, 6.17], [1.77, 7.95, 4.36], [4.11, 8.69, 5.22], [4.75, 4.75, 8.33], [4.54, 5.98, 5.79], [3.46, 7.59, 8.02], [2.51, 10.26, 9.92], [7.99, 4.8, 3.69], [9.14, 6.91, 9.81], [1.26, 0.87, 6.1], [6.6, 1.29, 7.73], [10.58, 4.63, 8.97], [3.14, 0.03, 4.07], [3.93, 7.76, 10.75], [8.81, 5.69, 6.3], [10.61, 6.66, 1.34], [9.85, 7.54, 4.28], [9.19, 1.98, 2.72], [1.3, 7.62, 10.06], [2.42, 5.28, 4.55], [3.89, 2.2, 8.5], [10.74, 3.48, 6.49], [5.34, 10.71, 10.05], [7.38, 0.53, 1.11], [10.67, 4.72, 4.18], [7.97, 3.94, 8.46], [2.69, 2.69, 10.75], [1.31, 2.41, 3.78], [5.95, 10.71, 3.84], [8.28, 10.01, 3.27], [7.77, 4.58, 0.76], [0.9, 9.18, 7.71], [0.72, 1.14, 0.9], [3.65, 3.38, 2.78], [8.03, 1.85, 4.99], [2.44, 5.95, 2.06], [4.92, 1.64, 5.47], [5.69, 2.91, 10.49], [7.73, 9.24, 9.35], [0.22, 10.33, 3.59], [2.2, 9.11, 1.85], [6.21, 3.95, 6.17], [8.95, 2.36, 10.3], [1.12, 1.49, 8.51], [0.83, 6.48, 6.76], [7.04, 7.58, 4.32], [4.77, 8.58, 2.53], [4.23, 0.84, 1.49], [5.4, 5.47, 2.49], [6.81, 6.81, 7.6]], "Zn": [[9.3, 3.33, 4.16], [10.64, 8.02, 6.44], [0.56, 10.11, 1.69]]}}, "density": {"method": "The volume that VASP's r²SCAN+rVV10 gave after the learned potential's quench.", "known_error": "It was 4% from the measured density (root mean square) in 45 oxide glasses and dense films.", "g_per_cm3": 5.64}, "thermal_conductivity": {"method": "Calculated by the harmonic theory of Allen and Feldman, in r²SCAN+rVV10 without spin, by our plane-wave PAW DFT code. That relaxed the cell's atoms again at its volume, to 0.003 eV/Å, and found its force constants by perturbation theory, at 500 eV and Γ. They were interpolated to 4×4×4 wavevectors, with the long-ranged forces of the Born charges. A mode's diffusivity sums its couplings to the others by the heat flux, and we gave that sum's delta function a Gaussian's standard deviation of 1 meV, which is four spacings of the lower half of the modes. The modes have Bose–Einstein statistics, and the structure is frozen at every temperature. Anharmonicity, the long free paths of sound waves, any electrons' heat and a film's interfaces are left out.", "known_error": "It usually reads low, and it failed its check on films. For about 55 bulk oxide glasses at room temperature, it gave a median 0.8 of the measured value, and 0.65 to 1.1 for eight in ten. About a quarter of those were measured as diffusivities, which we multiplied by our own heat capacities. For 19 oxide and nitride films the median was 0.8 too, but that range was 0.5 to 1.6, and it predicted the changes between one laboratory's films no better than assuming none. In–Zn and In–Ga–Zn oxides read 0.45 to 0.75, and no oxide of Hf or Zr could be checked. Other temperatures are nearly unchecked, and the cold values can be much lower still, as Si₃N₄'s was at 100 K.", "at_300_k_w_per_m_k": 0.833, "along_x_y_and_z_at_300_k_w_per_m_k": [0.817, 0.878, 0.804], "by_temperature_w_per_m_k": {"100 K": 0.483, "150 K": 0.629, "200 K": 0.723, "250 K": 0.788, "300 K": 0.833, "400 K": 0.889, "500 K": 0.92, "600 K": 0.938}}, "dielectric_response": {"method": "Perturbation theory in r²SCAN+rVV10 by our DFT code, on a shifted 2×2×2 mesh, with the ions' part from the harmonic modes at Γ. One soft mode can dominate that part in a cell.", "known_error": "These weren't themselves checked against measurements. In 356 oxide cells both constants were a median 2% above those of a method in VASP, whose static constant erred by about 25% against measured oxides. That one was 1.6 to 1.8 times too high for five of nine films with much La or Zr, and only 0.4 to 0.6 of the four highest measured constants, those of Nb₂O₅, SrTa₂O₆, LaLuO₃ and a bismuth borate.", "electronic_dielectric_constant": 3.79, "static_dielectric_constant": 14.7, "mean_born_charges_e": {"Ga": 2.94, "In": 3.22, "O": -2.01, "Zn": 2.13}}, "run_times": ["r²SCAN+rVV10 relaxation, perturbation theory with a field and Allen–Feldman sums in our DFT code (101 atoms): 592 s on 16 vCPUs (AMD EPYC)."]}